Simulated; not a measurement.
{"conductor": "CoSi2 (fluorite)", "space_group": "Fm-3m (225)", "shape": "a free-standing (111) film with both faces ending in Si that, as cut, lies 0.77 Å above the next layer, of Co", "atoms_in_the_bare_cut's_repeat": "Co4Si8", "cover_on_the_upper_face": "F", "nominal_thickness_nm_at_r²SCAN's_lattice": 1.23, "series": ["The (111) films of CoSi2 (fluorite) with both faces ending in Si that, as cut, lies 0.77 Å above the next layer, of Co, with F on the upper face", "Covers on the 1.23 nm (111) film of CoSi2 (fluorite) with both faces ending in Si that, as cut, lies 0.77 Å above the next layer, of Co"], "about": "The ballistic conductance counts the channels that are open along the current, with the atoms at rest. It's the most that this perfect periodic structure could pass, with ideal contacts, and isn't a resistivity: a real line conducts far less once it's longer than a mean free path, and roughness can scatter its surface's states most.", "method": "Plane-wave PAW DFT in VASP, in r²SCAN, PBEsol and RPBE, at 450 eV, with the datasets F, Si and Co, about 13 Å of vacuum and no dipole correction. The structure is r²SCAN's, and in PBEsol and RPBE it's scaled evenly to that method's own bulk volume, without being relaxed again. The self-consistent run, which gives the work function, has a Gaussian smearing of 0.06 eV, and k-points that span 60 Å or more. In its fixed potential we took the bands and their slopes at 685 k-points in r²SCAN, on a mesh that is 3 times as fine near the Fermi level. Our own script then continued each level linearly across its cell of that mesh, found the chemical potential at 300 K, and averaged the number of open channels over the electrons' energies. The bulk's values are calculated likewise, along the same direction. The nominal thickness is that of a layer that holds the conductor's atoms at the bulk's mean volume for an atom. The adsorption energy is over the bare film and half of a molecule of F2, at 0 K and with no zero-point energy, so a negative one binds. 1 fΩ m² is 10⁻¹⁵ Ω m², and one quantum is 77.5 µS.", "structure_found_by": "It's a flat cut through the crystal. It keeps r²SCAN's bulk lattice along its plane, in the shortest repeat. PBEsol relaxed all its atoms, both as cut and from a shaken start with no symmetry. The shaken one ended no lower, to within 5 meV, so r²SCAN then relaxed the other. Longer repeats and other packings weren't searched, so it needn't be the lowest form, and a real film might reconstruct or break up. One F atom in each repeat was then set on the upper face at 6 places in turn, and the whole film was shaken and relaxed in PBEsol. Those ended up to 0.01 eV apart, and r²SCAN relaxed the lowest, in any symmetry that it nearly had and that cost it no energy. Other coverages, other orders and starts beneath the face weren't tried. The cover has one atom in each repeat of the bare film, or 8.2 per nm². It's perfectly ordered, so it changes the bands but scatters nothing. Its atoms lie 3.8 Å apart, in rows that are 3.3 Å apart and run at 60° to [10-1] and 30° to [1-21]. r²SCAN's relaxation has 0.1 eV of smearing, and k-points that span 40 Å or more. With those it also tried a start with parallel moments and one with mixed signs. No moment of 0.1 μB stayed that lowers the cell by 3 meV, so the final runs start with no spin.", "tests": "Our sums gave free electrons' exact conductance within 1% in one, two and three dimensions, but they can miscount at a node or a small gap, usually upwards, unless the mesh there is very fine. Several metals' bulk conductances are within about 1% of those that a second code, our DFT code, gave by another method, and CoSi's and CuAl2's within 3%. A finer mesh moved most tested bulks' by at most about 1%. In seven films, of Cu, Ru, Mo, NiAl, MoP, CoSi and NbAs, a cutoff of 600 eV, 5 Å more vacuum, denser k-points or a finer mesh for the bands moved r²SCAN's conductance by at most 1.1%, its excess energy by 0.4% and its work function by 0.03 eV (0.7%). ", "lab_check": "The conductance hasn't been checked against measurements. The work functions missed our check, on 24 clean faces of ten elements, in films of 1.5 nm or more, against Derry, Kern and Worth's recommended values (as arXiv:1902.07811 quotes them). On average r²SCAN's were 0.28 eV (5.9%) off, PBEsol's 0.20 eV (4.2%) and RPBE's 0.41 eV (8.7%), mostly too low, where our mark was 5%. Their changes between faces were 38 to 43% off, against a mark of 35%, though about 89% had the right sign.", "results": {"r²SCAN": {"ballistic_conductance_along": {"[10-1]": {"in_quanta_of_2e2_over_h_per_nm_of_width": 11.4, "per_area_of_the_cross_section_per_fOhm_m2": 0.718, "the_bulk's_per_fOhm_m2": 0.799, "over_the_bulk's": 0.899, "over_the_bare_film's": 0.836, "quanta_with_the_chemical_potential_shifted_by_eV": {"-0.2": 11.8, "-0.1": 12.4, "+0.1": 10.0, "+0.2": 8.86}, "conductivity_over_the_bulk's_if_all_states_had_one_lifetime": 0.716}, "[1-21]": {"in_quanta_of_2e2_over_h_per_nm_of_width": 11.3, "per_area_of_the_cross_section_per_fOhm_m2": 0.712, "the_bulk's_per_fOhm_m2": 0.812, "over_the_bulk's": 0.877, "over_the_bare_film's": 0.833, "quanta_with_the_chemical_potential_shifted_by_eV": {"-0.2": 11.9, "-0.1": 12.3, "+0.1": 10.0, "+0.2": 8.92}, "conductivity_over_the_bulk's_if_all_states_had_one_lifetime": 0.716}}, "density_of_states_at_the_chemical_potential_per_eV_and_atom_of_the_conductor": 0.379, "the_bulk's_density_of_states": 0.32, "mean_of_the_two_faces'_work_functions_eV": 6.04, "adsorption_energy_eV_per_atom": -4.08}, "PBEsol": {"lengths_scaled_by": 0.9999, "ballistic_conductance_along": {"[10-1]": {"in_quanta_of_2e2_over_h_per_nm_of_width": 11.5, "per_area_of_the_cross_section_per_fOhm_m2": 0.726, "the_bulk's_per_fOhm_m2": 0.804, "over_the_bulk's": 0.902, "over_the_bare_film's": 0.843, "quanta_with_the_chemical_potential_shifted_by_eV": {"-0.2": 11.9, "-0.1": 12.5, "+0.1": 10.1, "+0.2": 8.73}, "conductivity_over_the_bulk's_if_all_states_had_one_lifetime": 0.725}, "[1-21]": {"in_quanta_of_2e2_over_h_per_nm_of_width": 11.4, "per_area_of_the_cross_section_per_fOhm_m2": 0.72, "the_bulk's_per_fOhm_m2": 0.819, "over_the_bulk's": 0.879, "over_the_bare_film's": 0.842, "quanta_with_the_chemical_potential_shifted_by_eV": {"-0.2": 11.9, "-0.1": 12.4, "+0.1": 10.1, "+0.2": 8.77}, "conductivity_over_the_bulk's_if_all_states_had_one_lifetime": 0.725}}, "density_of_states_at_the_chemical_potential_per_eV_and_atom_of_the_conductor": 0.4, "the_bulk's_density_of_states": 0.337, "mean_of_the_two_faces'_work_functions_eV": 5.93, "adsorption_energy_eV_per_atom": -3.89}, "RPBE": {"lengths_scaled_by": 1.0134, "ballistic_conductance_along": {"[10-1]": {"in_quanta_of_2e2_over_h_per_nm_of_width": 11.3, "per_area_of_the_cross_section_per_fOhm_m2": 0.705, "the_bulk's_per_fOhm_m2": 0.783, "over_the_bulk's": 0.901, "over_the_bare_film's": 0.841, "quanta_with_the_chemical_potential_shifted_by_eV": {"-0.2": 11.7, "-0.1": 12.2, "+0.1": 9.94, "+0.2": 8.61}, "conductivity_over_the_bulk's_if_all_states_had_one_lifetime": 0.721}, "[1-21]": {"in_quanta_of_2e2_over_h_per_nm_of_width": 11.3, "per_area_of_the_cross_section_per_fOhm_m2": 0.701, "the_bulk's_per_fOhm_m2": 0.798, "over_the_bulk's": 0.879, "over_the_bare_film's": 0.841, "quanta_with_the_chemical_potential_shifted_by_eV": {"-0.2": 11.7, "-0.1": 12.2, "+0.1": 9.96, "+0.2": 8.68}, "conductivity_over_the_bulk's_if_all_states_had_one_lifetime": 0.721}}, "density_of_states_at_the_chemical_potential_per_eV_and_atom_of_the_conductor": 0.419, "the_bulk's_density_of_states": 0.354, "mean_of_the_two_faces'_work_functions_eV": 5.82, "adsorption_energy_eV_per_atom": -3.73}}, "agreement_on_the_conductance_per_area": {"[10-1]": {"range_across_methods_as_percent_of_their_mean": 3, "it_is": "below the bulk's in every method"}, "[1-21]": {"range_across_methods_as_percent_of_their_mean": 3, "it_is": "below the bulk's in every method"}}, "inside_the_film": {"about": "In r²SCAN. The shares of the conductance along [10-1] weigh each state by its projections on the atoms' spheres, which favour d orbitals.", "layers": 12, "spacings_of_the_top_layers_in_the_bulk_and_here_A": [[0.767, 0.764], [0.767, 0.532], [1.534, 1.695]], "the_cover": {"atoms_per_nm2": 8.2, "height_over_the_conductor's_highest_atom_A": 1.6, "bonds_within_1.25_times_its_shortest_A": {"Si": [1.6]}, "percent_of_the_conductance": 0.8}, "percent_of_the_conductance_by_layer_from_the_top": [["Si", 2.4], ["Co", 16.4], ["Si", 2.1], ["Si", 2.1], ["Co", 16.2], ["Si", 2.2], ["Si", 2.4], ["Co", 18.0], ["Si", 2.9], ["Si", 2.9], ["Co", 27.2], ["Si", 4.5]]}, "structure_in_r²SCAN": {"repeat_A": [[3.757, 0.0, 0.0], [1.8785, 3.2536, 0.0]], "currents'_directions": {"[10-1]": [1.0, 0.0, 0.0], "[1-21]": [0.0, -1.0, 0.0]}, "atoms_A": [["Si", 3.799, 2.274, 7.507], ["Co", 1.921, 1.19, 8.163], ["Si", 0.042, 0.105, 8.967], ["Si", 1.921, 1.19, 10.453], ["Co", 0.042, 0.105, 11.27], ["Si", 3.799, 2.274, 12.038], ["Si", 0.042, 0.105, 13.552], ["Co", 3.799, 2.274, 14.366], ["Si", 1.921, 1.19, 15.012], ["Si", 3.799, 2.274, 16.707], ["Co", 1.921, 1.19, 17.239], ["Si", 0.042, 0.105, 18.003], ["F", 0.042, 0.105, 19.607]]}, "run_times": ["r²SCAN relaxation of a bulk crystal, in VASP, 2 runs (3 atoms): 20 to 49 s each on 16 vCPUs (AMD EPYC).", "r²SCAN bands of a bulk crystal, in VASP (3 atoms): 301 s on 32 vCPUs (AMD EPYC).", "PBEsol relaxation of a bulk crystal, in VASP, 2 runs (3 atoms): 12 to 26 s each on 16 vCPUs (AMD EPYC).", "PBEsol bands of a bulk crystal, in VASP (3 atoms): 138 s on 32 vCPUs (AMD EPYC).", "RPBE relaxation of a bulk crystal, in VASP, 2 runs (3 atoms): 9 to 20 s each on 16 vCPUs (AMD EPYC).", "RPBE bands of a bulk crystal, in VASP (3 atoms): 169 s on 32 vCPUs (AMD EPYC).", "PBEsol relaxation of a film, in VASP, 9 runs (12 to 13 atoms): 80 to 1,207 s each on 16 vCPUs (AMD EPYC, Intel Xeon).", "r²SCAN relaxation of a film, in VASP, 2 runs (12 to 13 atoms): 492 to 763 s each on 16 vCPUs (AMD EPYC).", "r²SCAN single point of a film, in VASP, 5 runs (12 to 13 atoms): 166 to 562 s each on 16 vCPUs (AMD EPYC).", "r²SCAN bands of a film, in VASP, 2 runs (12 to 13 atoms): 2,251 to 8,490 s each on 16 vCPUs (AMD EPYC).", "r²SCAN single point of a bulk crystal, in VASP (3 atoms): 129 s on 16 vCPUs (AMD EPYC).", "PBEsol bands of a film, in VASP, 2 runs (12 to 13 atoms): 676 to 1,352 s each on 16 vCPUs (AMD EPYC, Intel Xeon).", "PBEsol single point of a bulk crystal, in VASP (3 atoms): 29 s on 16 vCPUs (AMD EPYC).", "RPBE bands of a film, in VASP, 2 runs (12 to 13 atoms): 751 to 1,584 s each on 16 vCPUs (AMD EPYC).", "RPBE single point of a bulk crystal, in VASP (3 atoms): 45 s on 16 vCPUs (AMD EPYC).", "PBEsol relaxation of a film, in VASP, which ended unfinished, 4 runs (13 atoms): 1,656 to 2,020 s each on 16 vCPUs (AMD EPYC, Intel Xeon).", "r²SCAN relaxation of a molecule, in VASP, 2 runs (2 atoms): 22 to 31 s each on 16 vCPUs (AMD EPYC).", "r²SCAN single point of a molecule, in VASP (2 atoms): 42 s on 16 vCPUs (AMD EPYC).", "PBEsol single point of a film, in VASP (12 atoms): 59 s on 16 vCPUs (Intel Xeon).", "PBEsol relaxation of a molecule, in VASP, 2 runs (2 atoms): 6 to 47 s each on 16 vCPUs (AMD EPYC).", "PBEsol single point of a molecule, in VASP (2 atoms): 12 s on 16 vCPUs (AMD EPYC).", "RPBE single point of a film, in VASP (12 atoms): 93 s on 16 vCPUs (AMD EPYC).", "RPBE relaxation of a molecule, in VASP, 2 runs (2 atoms): 8 to 17 s each on 16 vCPUs (AMD EPYC).", "RPBE single point of a molecule, in VASP (2 atoms): 12 s on 16 vCPUs (AMD EPYC)."]}